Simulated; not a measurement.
{"formula": "Sr2ZnBiP", "space_group": "P2_1/m", "property": "point defect", "of": {"defect": "Zn vacancy"}, "method": {"name": "r²SCAN+rVV10 supercell at one k-point, searched from several starting structures in PBEsol, corrected for its size, and set against HSE06's band edges", "program": "VASP 6.6.1, with our DFT code for the band edges and the permittivity, and pydefect 0.10.1 for the correction", "known_error": "This sort of defect wasn't checked systematically, but donors' levels deeper than 0.1 eV were 0.4 eV from measured ones on average, and anion vacancies' 0.6 eV, and localised holes were up to 0.8 eV too deep; formation energies were 0.5 eV off for Schottky and Frenkel pairs, nearly all in halides, and a like calculation of neutral oxygen vacancies was 0.8 eV off."}, "notes": ["Charges from +2 to −2 were calculated, in a supercell of 50 atoms whose images lie 11.2 Å apart. There, at one mean-value k-point, away from Γ, VASP relaxed 26 defect structures with PBEsol, and then, with r²SCAN+rVV10, the best at each charge that the defect held. A relaxation stops, often at its first step in the second functional, once it is predicted to gain under 4 meV more in the first or 8 meV in the second, and that gain is counted. One that runs out of steps may have up to 50 meV left. The size correction (after Kumagai and Oba) uses a static permittivity of 13 to 20 by axis.", "At a charge of 0 or above, the vacancy's holes can bond the anions around it in many ways. So further starting structures brought those anions together, or moved one towards the empty site. The most promising new structures, if any, were also relaxed in r²SCAN+rVV10, and count where it finds them clearly lower. A still lower one isn't ruled out.", "The remaining notes are on the crystal's structure and ground state.", "Without spin–orbit coupling, the gap in r²SCAN+rVV10 of a compound of Pb, Bi or Po can be far wider than the real one, as it is in PbTe and Bi₂Te₃.", "With spin–orbit coupling a gap in r²SCAN+rVV10 is usually too narrow, so it needn't be nearer the real one than the gap without."], "caution": "Some of these results are doubtful; see the notes after them.", "structure": {"cell": {"a": 7.585, "b": 4.484, "c": 9.378, "beta": 106.74}, "sites": [["Sr", "2e", 0.1946, 0.25, 0.3932], ["Sr", "2e", 0.2259, 0.25, 0.9733], ["Zn", "2e", 0.5191, 0.25, 0.74], ["Bi", "2e", 0.6938, 0.25, 0.3014], ["P", "2e", 0.8286, 0.25, 0.8235]], "relaxed_in": "r²SCAN+rVV10", "starting_structure": "a calculated one from the Alexandria database"}, "values": {"host_band_gap_eV": 0.84, "stable_charges": [0, -1, -2], "transition_levels": [{"charges": "0/-1", "above_valence_band_eV": 0.12, "below_conduction_band_eV": 0.72}, {"charges": "-1/-2", "above_valence_band_eV": 0.3, "below_conduction_band_eV": 0.54}], "formation_energy_with_fermi_level_at_valence_band_top_eV": {"+2": 1.95, "+1": 1.8, "0": 1.56, "-1": 1.68, "-2": 1.98}, "formation_energy_with_fermi_level_in_mid_gap_eV": 1.14, "growth_for_these_energies": {"favours_the_defect": "most", "chemical_potentials_from_elements_at_0_K_eV": {"Zn": -0.12}, "in_equilibrium_with": ["solid Sr₄Zn₅₁ from the Materials Project", "solid Sr₂ZnP₂ from Alexandria", "solid SrZn₂P₂ from the Materials Project"]}, "unpaired_electrons": {"0": 0, "-1": 1, "-2": 0}}, "ground_state": {"method": "r²SCAN+rVV10", "program": "our DFT code", "energy_above_hull_meV_per_atom": 3, "magnetic_order": "none"}, "notes_on_the_results": {"notes": ["Aligned by the mean electrostatic potential, HSE06's valence-band top lies 0.18 eV below r²SCAN+rVV10's, and its conduction-band bottom 0.12 eV above r²SCAN+rVV10's, whose gap is 0.54 eV with the supercell's settings. These values leave out spin–orbit coupling, which narrows the ground state's gap by 0.14 eV. Unless it is said below, a deep level stays put while those edges move, so its depth changes by that edge's shift.", "At the level (−1/−2) the hole is localised on and around one P (one with 5 Sr neighbours). Its energy is taken from the orbital that it empties, in the distorted cell with that orbital filled, since r²SCAN would spread it out, and moves with the valence-band top from r²SCAN to HSE06. In our tests holes that spread this far over their neighbours came out 0.2 to 0.3 eV too deep in a cell of the usual size. So this acceptor may really be shallow. No positive state was found to be stable in the gap (though the crossing (+1/0) lies only 0.24 eV inside the valence band).", "At a charge of −2, its nearest P (at first 2.25 Å away) moves by under 0.05 Å on average, and its 2 nearest Bi (at first 2.73 Å away) move by under 0.05 Å on average. At a charge of 0, one Bi atom nearby moves 1.0 Å towards the site, and then has 1 Zn at 2.77 Å, 1 P at 2.82 Å and 4 Sr at 3.50 to 3.56 Å. At a charge of −1 the defect has the localised hole. 34% of its orbital is on one P, with 29% in all on two Bi and 6% on one Sr nearby. The P's 5 bonds to Sr, of 2.89 to 2.95 Å, lengthen by 0.06 Å.", "At a charge of +2 it or the atoms near it can rearrange, but the best such structure that was found misses being stable by 0.39 eV where it comes nearest: one P atom nearby moves 1.8 Å, into the empty site, and then has 2 Bi at 2.80 Å and 4 Sr at 3.35 to 3.39 Å.", "These energies put the crystal 3 meV per atom above its competing phases of other formulas, which is within the functional's error, so it is taken as level with them, which narrows the chemical potentials' range or fixes them.", "The following capture's numbers are only for information, and aren't settled, since the carrier is loosely trapped, and in GaN such a one's emission came out 0.8 eV too low. At a charge of −1 the defect can capture an electron from the conduction-band bottom, which frees 0.54 eV. The atoms then move, by 3.6 amu^½ Å in mass-weighted distance, and give 0.19 eV to phonons, so the emission peaks at 0.35 eV. Of that relaxation, 0.06 eV is the correction for the cell's size, mostly for the ions' polarisation beyond it. The motion and its forces are only those within the cell. By the forces that set off that motion, the phonons' mean energy is 16 meV, and so the Huang–Rhys factor is 12. That makes the band 0.13 eV wide at half its height in the cold, and 0.24 eV at 300 K. The two states' parabolas cross 0.16 eV up, which is the classical barrier to capture without light. Any error in HSE06's gap passes into these energies.", "The charge −1 is stable by only 0.09 eV, which is within this method's error, so it may not be stable at all. Only the nearest neighbours are listed, so longer bonds may be left out."]}, "run_times": {"this_property": ["Our DFT code, r²SCAN single point, 2 runs (10 atoms): 10 s (36 k-points) and 22 s (120 k-points) on 4 vCPUs (AMD EPYC).", "Our DFT code, r²SCAN single point with band energies (10 atoms, 72 k-points, bands at 134 k-points): 13 s on 16 vCPUs (AMD EPYC).", "Our DFT code, r²SCAN single point with band energies, 2 runs (10 atoms, 72 k-points): 16 s (bands at 16 k-points) and 16 s (bands at 15 k-points) on 4 vCPUs (AMD EPYC).", "Our DFT code, HSE06 single point with band energies (10 atoms, 50 k-points, bands at 1 k-point): 1.7 min on 16 vCPUs (AMD EPYC).", "Our DFT code, r²SCAN single point with band energies (10 atoms, 72 k-points, bands at 4 k-points): 19 s on 4 vCPUs (Intel Xeon).", "Our DFT code, r²SCAN DFPT Γ-point phonons, permittivity and Born charges with their ground state (10 atoms, 120 k-points, further k-points of its own for the field's response): 1.9 min on 16 vCPUs (AMD EPYC).", "pydefect, finite-size charge corrections, 27 runs: 2 to 6 s each on 4 vCPUs, summing to 65 s.", "Its runs, timed or not, include those on the perfect crystal, and any on an element, but not those behind its hull of competing phases."]}}